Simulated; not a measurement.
{"formula": "Ca2BiFeO6", "space_group": "C2/m", "property": "band gap and magnetic moments under pressure", "method": {"name": "r²SCAN+U (U = 2.5 eV on Fe), from cells of slightly less and more volume with the shape and atoms relaxed, at 0 K", "program": "dft", "known_error": "In our tests of r²SCAN on nine mostly stiff crystals without moments, the gap's dE/d ln V was on average 1.0 eV from the measured one and its dE/dP 7 meV per GPa, though a soft crystal's error per GPa can be many times that, and those tests say nothing of a magnet's slopes."}, "notes": ["The slopes leave out spin–orbit coupling, which can change them.", "The remaining notes are on the crystal's structure and ground state.", "In our tests on oxides, the gap in r²SCAN with a U missed measured ones by 0.5 eV on average, and was about as often too wide as too narrow.", "r²SCAN+U can choose the wrong magnetic order, or give one to a crystal that really has none."], "caution": "Some of these results are doubtful; see the notes after them.", "structure": {"cell": {"a": 9.647, "b": 5.623, "c": 5.609, "beta": 124.72}, "sites": [["Ca", "4i", 0.2482, 0, 0.7254], ["Bi", "2a", 0, 0, 0], ["Fe", "2d", 0, 0.5, 0.5], ["O", "4i", 0.255, 0, 0.1455], ["O", "8j", 0.0616, 0.255, 0.3178]], "relaxed_in": "r²SCAN+U (U = 2.5 eV on Fe)", "starting_structure": "a calculated one from the Alexandria database"}, "values": {"gap_slope_with_pressure_meV_per_GPa": 5.9, "gap_slope_with_log_volume_eV": -0.89, "least_direct_gap_slope_with_log_volume_eV": -3.23, "log_moment_slope_with_log_volume": 0.02, "hydrostatic_bulk_modulus_GPa": 150}, "ground_state": {"method": "r²SCAN+U", "program": "dft", "energy_above_hull_meV_per_atom": 19, "band_gap_eV": 1.34, "band_gap_with_spin_orbit_eV": 1.35, "magnetic_order": "antiferromagnetic"}, "notes_on_the_results": {"notes": ["With 2% less and more volume (steps of 0.02 in ln V), and the shape and atoms relaxed, in the same magnetic order, the pressure changes by +3.14 and −2.87 GPa, which is a bulk modulus of 150 GPa. Each 1% of volume changes a by 0.35%, b by 0.37% and c by 0.24%, and the angles too.", "The r²SCAN+U gap changes by +17 meV when squeezed and by −19 meV when stretched, so dE/d ln V is −0.89 eV and dE/dP is 5.9 meV per GPa.", "The least direct gap changes by +65 meV when squeezed and by −64 meV when stretched, so its dE/d ln V is −3.23 eV and its dE/dP is 21.5 meV per GPa.", "The integral of the spin density's size, which is 0.48 μB per atom, changes by −0.04% when squeezed and by +0.04% when stretched, so d ln m/d ln V is 0.02.", "A slope of under 1 eV in the volume is within the method's error, so even its sign is unsure."]}, "run_times": {"this_property": ["r²SCAN+U relaxation in a fixed cell, 9 runs (20 atoms, 150 k-points, spin-polarised): from 26 s (2 steps) to 59 s (4 steps) on 16 vCPUs (AMD EPYC), summing to 5.6 min.", "r²SCAN+U single point with band energies, 3 runs (20 atoms, 150 k-points, spin-polarised): from 25 s (bands at 63 k-points) to 27 s (bands at 83 k-points) on 16 vCPUs (AMD EPYC), summing to 78 s.", "Together these used 1.8 vCPU-hours."]}}